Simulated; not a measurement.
{"formula": "Ti4Mn3Al", "space_group": "P4/mmm", "property": "optical response and colour of a metal", "method": {"name": "r²SCAN", "program": "dft", "known_error": "In our tests on 21 metals, its reflectance near 633 nm missed the measured one by 4 percentage points in the median, but by 19 to 28 in copper, TiN and AuAl₂, and in an earlier test by 38 in VN."}, "notes": ["The spectrum is that of independent particles, without local fields or spin–orbit coupling. The free electrons' damping isn't calculated, but taken as 0.1 eV. The transitions between bands are smeared by 0.1 eV, and their lifetimes, which would smooth peaks and dips, are left out.", "A reflectance is a flat surface's at normal incidence, and the colour is that of its mirror reflection in daylight. They and ε are means over polarisations. The film is free-standing and has that mean ε, and the sunlight is AM1.5G. The sphere is far smaller than the wavelength, and a value for a range is a mean over photon energy. The dip is the lowest clear local minimum from 390 to 750 nm, and its place is only rough.", "These are the figures of the magnetic order that is given, and can change much with that order. The plasma energy and colour can be far off if the moments are false.", "The lowest plasmon is taken as the first energy at which ε₁ rises through zero with an ε₂ under 2, or under 5 if that zero is sharp. The strongest peak of energy loss can lie far higher. Over 8 eV ε₁ often grazes zero, so the plasmon can be many eV wide, and another zero could have counted. Its energy hasn't been tested against measurement.", "The remaining notes are on the crystal's structure and ground state.", "r²SCAN can give a metal moments that are too large, or that the real one lacks, and can choose the wrong order."], "caution": "The crystal's structure or ground state is in some doubt; see the notes after the results.", "values": {"unscreened_plasma_energy_of_free_electrons_eV": 3.17, "least_unscreened_plasma_energy_over_polarisations_eV": 2.23, "polarisation_of_plasmon_and_onset": "across c", "lowest_plasmon_eV": 16.23, "interband_onset_eV": null, "reflectance_percent": {"450 nm": 54, "550 nm": 55, "633 nm": 54, "650 nm": 54}, "permittivity_at_633_nm": {"ε1": 9.6, "ε2": 26}, "dip_in_reflectance": {"wavelength_nm": 650, "reflectance_percent": 54}, "interband_ε2": {"0.5 eV": 35, "0.75 eV": 29, "1 eV": 33, "1.25 eV": 33, "1.5 eV": 31, "2 eV": 26, "3 eV": 24, "5 eV": 8.3}, "colour_CIELAB": {"L*": 79, "a*": -1, "b*": 0, "C*": 1}, "sunlight_absorbed_by_an_opaque_piece_percent": 43, "daylight_through_a_10_nm_film_percent": 16, "width_of_hyperbolic_range_eV": 0.0, "absorption_of_a_small_sphere_in_water_um2_per_um3": {"400 to 700 nm": 9.3, "700 to 1350 nm": 3.7}, "mean_interband_ε2_from_800_to_2500_nm": 32}, "structure": {"cell": {"a": 3.043, "c": 12.296}, "sites": [["Ti", "2g", 0, 0, 0.1308], ["Ti", "2g", 0, 0, 0.359], ["Mn", "1c", 0.5, 0.5, 0], ["Mn", "2h", 0.5, 0.5, 0.25], ["Al", "1d", 0.5, 0.5, 0.5]], "relaxed_in": "r²SCAN", "starting_structure": "a guess, made by putting other elements into another crystal's structure, and relaxing or resizing it with learned potentials"}, "ground_state": {"method": "r²SCAN", "program": "dft", "energy_above_hull_meV_per_atom": 24, "magnetic_order": "ferrimagnetic", "kind_of_order_is_decided_in_this_method": false}, "notes_on_the_results": {"notes": ["The free electrons' plasma energy is 3.17 eV (3.6 across c and 2.2 along c). The plasmon is given for light polarised across c, where the crystal conducts best. That polarisation's ε₁ first rises through zero at 0.69 eV, but with an ε₂ of 26 that is too damped to count as a plasmon. The lowest zero that is sharp, or has little loss, is the plasmon at 16.23 eV.", "Up to 8 eV, the mean ε₂ of the transitions between bands has a local peak of 5.7 at 7.2 eV. For light polarised across c, the ε₂ of the transitions between bands is already over 1 at 0.3 eV, the lowest energy that is looked at, so no onset is given. A clear window, in which it stays under 1 just above the plasmon, is looked for only where the plasmon lies under 5 eV.", "At 633 nm, depending on the polarisation, it reflects 55% across c and 52% along c, a contrast of 3 points.", "The absorption of a small sphere of it in water has no strong, clear peak between 0.5 and 5 eV, but rises to 52 μm² per μm³ by 5 eV. The sphere's plasmon needs ε₁ near −3.5 and a small ε₂.", "From 0.31 eV to 0.68 eV, ε₁ is negative for one polarisation and positive for another. But to count as hyperbolic it has to be larger in size than ε₂ in both, and no such range is 0.05 eV wide. Within that stretch it comes nearest at 0.44 eV, where ε is −41 + 59i across c and 24 + 34i along c.", "The remaining notes are on the crystal's structure and ground state.", "The magnetic order is undecided, since the lowest states are too close to rank with confidence."]}, "run_times": {"this_property": ["r²SCAN single point with independent-particle optics (8 atoms, 768 k-points, 192-point k-mesh for the optics, 121 bands, k·p interpolation between the k-points, spin-polarised): 1.9 min on 4 vCPUs (AMD EPYC)."]}}